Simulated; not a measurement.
{"formula": "NaHfCl14", "space_group": "P1", "property": "band gap", "method": {"name": "HSE06, without phonons or spin–orbit coupling, but for the values that name the coupling", "program": "dft", "known_error": "We have no test on such magnets, and in our tests on 44 magnetic insulators of 3d metals HSE06 missed the measured gap by 0.7 eV on average."}, "notes": ["The least direct gap is taken within one spin.", "That is with the moments along c, and is only an estimate, since a magnet's band edges may be other states in the two methods.", "Coordinates of k are in the reciprocal axes of the conventional cell.", "The remaining notes are on the crystal's structure and ground state.", "r²SCAN+rVV10 can choose the wrong magnetic order, or give one to a crystal that really has none."], "caution": "The crystal's structure or ground state is in some doubt; see the notes after the results.", "structure": {"cell": {"a": 7.361, "b": 7.176, "c": 9.618, "alpha": 82.59, "beta": 72.91, "gamma": 71.65}, "sites": [["Na", "1a", 0, 0, 0], ["Hf", "1a", 0.464, 0.0139, 0.0647], ["Cl", "1a", 0.1246, 0.1383, 0.7029], ["Cl", "1a", 0.0433, 0.6605, 0.6977], ["Cl", "1a", 0.1287, 0.2656, 0.1236], ["Cl", "1a", 0.2143, 0.6289, 0.8328], ["Cl", "1a", 0.2853, 0.7592, 0.1229], ["Cl", "1a", 0.3462, 0.0793, 0.332], ["Cl", "1a", 0.4268, 0.5342, 0.3566], ["Cl", "1a", 0.4725, 0.0087, 0.8148], ["Cl", "1a", 0.5146, 0.355, 0.5192], ["Cl", "1a", 0.6354, 0.2616, 0.0139], ["Cl", "1a", 0.7082, 0.9417, 0.4369], ["Cl", "1a", 0.8449, 0.6544, 0.4555], ["Cl", "1a", 0.7563, 0.7617, 0.0879], ["Cl", "1a", 0.8941, 0.2343, 0.6124]], "relaxed_in": "r²SCAN+rVV10", "starting_structure": "a calculated one from the Alexandria database"}, "values": {"band_gap_eV": 1.28, "gap_type": "between opposite spins", "valence_top_at": "zone-boundary point k = (0.5, 0, 0)", "conduction_bottom_at": "zone-boundary point k = (0, 0.5, 0.5)", "least_direct_gap_eV": 1.33, "least_direct_gap_at": "zone-boundary point k = (0, 0.5, 0.5)", "band_gap_with_spin_orbit_eV": 1.27, "sizes_of_the_largest_moments_within_atomic_spheres_μB": {"Cl": 0.45}}, "ground_state": {"method": "r²SCAN+rVV10", "program": "dft", "energy_above_hull_meV_per_atom": 88, "band_gap_eV": 0.53, "band_gap_with_spin_orbit_eV": 0.52, "magnetic_order": "ferromagnetic", "kind_of_order_is_decided_in_this_method": false}, "notes_on_the_results": {"notes": ["The valence top is in the majority spin, and the conduction bottom in the other.", "The gap with spin–orbit coupling is HSE06's, less the 0.01 eV that the coupling takes from the gap in r²SCAN+rVV10 on this structure.", "The remaining notes are on the crystal's structure and ground state.", "The crystal's relaxation moved far from the starting structure.", "The magnetic order is undecided, since the lowest states are too close to rank with confidence."]}, "run_times": {"this_property": ["HSE06 single point with band energies (16 atoms, 18 k-points, bands at 8 k-points, spin-polarised): 3.0 min on 16 vCPUs (Intel Xeon)."]}}